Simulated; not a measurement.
{"formula": "MgNi8", "space_group": "I4/mmm", "property": "Bader charges", "method": {"name": "r²SCAN, with Bader's analysis of the density", "program": "our DFT code", "known_error": "In our tests on over 100 crystals, our DFT code's and VASP's mean charges of an element differed by 0.01 e in the median, and by about 0.3 e at most, in perchlorates, where our DFT code's match a calculation with all the electrons."}, "notes": ["Sites are numbered by element in the order of the structure's list, and are given only where an element's atoms differ by 0.05 e or more.", "A Bader charge is not an oxidation state: in a salt it's usually smaller, and in an alloy it also counts how the atoms share the space.", "Our own script averages the atoms' charges, and gives any maximum of the density on a bond between two like atoms of a non-metal or metalloid to those atoms.", "Electrons between the atoms, as in an electride, count as an atom's unless the density has a maximum there.", "The remaining notes are on the crystal's structure and ground state.", "r²SCAN can give a metal moments that are too large, or that the real one lacks, and can choose the wrong order."], "structure": {"cell": {"a": 7.508, "c": 3.527}, "sites": [["Mg", "2a", 0, 0, 0], ["Ni", "8h", 0.3272, 0.3272, 0], ["Ni", "8i", 0.3378, 0, 0]], "relaxed_in": "r²SCAN", "starting_structure": "a calculated one from the Alexandria database"}, "values": {"mean_charges_e": {"Mg": 1.59, "Ni": -0.2}, "charges_of_unlike_sites_e": {"Ni1": -0.25, "Ni2": -0.14}, "mean_basin_volumes_Å3": {"Mg": 4.7, "Ni": 11.8}}, "ground_state": {"method": "r²SCAN", "program": "our DFT code", "energy_above_hull_meV_per_atom": 60, "magnetic_order": "ferromagnetic"}, "run_times": {"this_property": ["Our DFT code, r²SCAN single point with Bader charges (9 atoms, 1,029 k-points, spin-polarised): 2.0 min on 4 vCPUs (AMD EPYC)."]}}